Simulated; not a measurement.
{"formula": "Sr2ZrO4", "space_group": "Pbam", "property": "Seebeck coefficient against doping and temperature", "of": {"carriers": "holes"}, "method": {"name": "Boltzmann equation at a constant relaxation time, on r²SCAN's bands with spin–orbit coupling", "program": "The DFT code and BoltzTraP2 26.3.1", "known_error": "In our only tests with gaps over 1 eV in r²SCAN, on three oxides and TiCoSb, whose gaps reach 2.2 eV, it fell short of all 14 measured coefficients, typically by a third. Our checks add no k-points between the lines that a note describes, so a value can occasionally be off by several times what they show, above all where many bands cross near an edge, as in a supercell."}, "notes": ["Each mass is that of one parabolic band with as many holes and the same conductivity or Seebeck coefficient.", "The values without an axis are for grains of all orientations side by side.", "While one sign of carrier conducts, the coefficient depends on how the relaxation time changes with energy, and not on its length. The second set of values has scattering in proportion to the density of states, which in doped crystals missed measurements by more, nearly always falling short, and sometimes had the wrong sign.", "Doping only moves the Fermi level in the static crystal's bands, which is crude at 10²¹ per cm³. Phonon drag and polarons are left out, and whether the crystal can be so doped or so heated isn't calculated.", "The remaining notes are on the crystal's structure and ground state.", "The gap in r²SCAN is typically 20 to 30% too narrow, by our tests."], "caution": "Some of these results are doubtful; see the notes after them.", "structure": {"cell": {"a": 6.052, "b": 10.252, "c": 3.381}, "sites": [["Sr", "4g", 0.0669, 0.3204, 0], ["Zr", "2b", 0, 0, 0.5], ["O", "4g", 0.2146, 0.0458, 0], ["O", "4h", 0.1322, 0.8139, 0.5]], "relaxed_in": "r²SCAN", "starting_structure": "a calculated one from the Open Quantum Materials Database"}, "values": {"net_doping_per_cm3": [1e+18, 1e+19, 1e+20, 1e+21], "seebeck_coefficient_microvolt_per_K": {"300 K": [673, 475, 284, 119], "600 K": [770, 572, 374, 185], "900 K": [822, 623, 425, 232]}, "seebeck_coefficient_with_scattering_by_density_of_states_microvolt_per_K": {"300 K": [577, 380, 194, 68], "600 K": [695, 497, 301, 122], "900 K": [755, 557, 360, 168]}, "seebeck_coefficient_by_axis_microvolt_per_K": {"a": {"300 K": [710, 512, 317, 134], "600 K": [805, 607, 409, 219], "900 K": [857, 658, 460, 266]}, "b": {"300 K": [659, 462, 272, null], "600 K": [null, null, null, null], "900 K": [null, null, null, null]}, "c": {"300 K": [676, 478, 286, 118], "600 K": [768, 569, 372, 182], "900 K": [820, 622, 424, 230]}}, "conductivity_over_relaxation_time_1e18_per_ohm_m_s": {"300 K": [0.0097, 0.096, 0.93, 7.8], "600 K": [0.0067, 0.067, 0.67, 5.9], "900 K": [0.0049, 0.049, 0.49, 4.5]}, "conductivity_over_relaxation_time_by_axis_1e18_per_ohm_m_s": {"a": {"300 K": [0.0041, 0.041, 0.41, 4.1], "600 K": [0.0038, 0.038, 0.37, 3.6], "900 K": [0.0032, 0.032, 0.32, 3.1]}, "b": {"300 K": [0.014, 0.14, 1.3, null], "600 K": [null, null, null, null], "900 K": [null, null, null, null]}, "c": {"300 K": [0.011, 0.11, 1.1, 9.1], "600 K": [0.0077, 0.077, 0.76, 6.8], "900 K": [0.0056, 0.056, 0.55, 5.1]}}, "fermi_level_below_the_valence_band_top_eV": {"300 K": [-0.13, -0.07, -0.01, 0.07], "600 K": [-0.34, -0.22, -0.1, 0.03], "900 K": [-0.57, -0.39, -0.21, -0.03]}, "conductivity_mass_in_electron_masses": {"300 K": [2.9, 2.9, 3.0, 3.6], "600 K": [4.2, 4.2, 4.2, 4.7], "900 K": [5.7, 5.7, 5.8, 6.3]}, "seebeck_mass_in_electron_masses": {"300 K": [4.0, 4.0, 4.2, 4.4], "600 K": [4.3, 4.3, 4.3, 4.2], "900 K": [4.2, 4.2, 4.2, 4.2]}, "highest_power_factor_over_relaxation_time_1e10_W_per_m_K2_s": {"300 K": 12, "600 K": 20, "900 K": 24}, "doping_at_that_power_factor_per_cm3": {"300 K": 6e+20, "600 K": 1e+21, "900 K": 1e+21}, "seebeck_coefficient_at_that_power_factor_microvolt_per_K": {"300 K": 152, "600 K": 185, "900 K": 232}, "gap_of_these_bands_eV": 4.07}, "ground_state": {"method": "r²SCAN", "program": "dft", "energy_above_hull_meV_per_atom": 30, "magnetic_order": "none"}, "notes_on_the_results": {"notes": ["The bands have a gap of 4.07 eV, against a gap of 4.07 eV without spin–orbit coupling.", "Within 0.3 eV of their top, the valence bands have maxima at Γ (one valley), at the zone-boundary point k = (0.5, 0.5, 0) (one valley, 0.07 eV lower), at a point near k = (0, 0, 0.38) (2 valleys, 0.16 eV lower), at a point near k = (0, 0.5, 0.19) (2 valleys, 0.17 eV lower) and further off at other points. Here k is in the reciprocal axes of the conventional cell. Valleys with a barrier of under 15 meV between them count as one. Where two bands cross, the interpolation can make the crossing look like a valley.", "The sums count the calculated bands' states within 1.2 eV of the band edges, with BoltzTraP2's limit on the Fermi function's argument (fd._FD_XMAX) set to 60. For the second set, our script finds the mean squared velocity at each energy in bins of 0.005 meV, on up to eight randomly shifted k-meshes.", "BoltzTraP2 interpolated the bands from 329 k-points that symmetry leaves distinct, and misses further points near the edges by about 1 meV. The crystal's lattice planes lie up to 10.3 Å apart, so each k-point near a band edge was put on a line of 12 across the zone, at right angles to those planes. As a check, the sums were repeated with lines of half as many, and with a Fourier series that is smoother from one line to the next, each time with other random shifts. That changes the given tables of Seebeck coefficients and conductivities by 4% or less, with a coefficient's size taken as at least 86 μV/K and at most 500. Any that it changes by over 5%, or doesn't give, is null, as is an axis's coefficient wherever its conductivity is. So is any mass or power factor that rests on one, or itself changes by over 10%, or whose best doping isn't settled.", "The highest power factor is sought among the dopings of 10¹⁷ to 10²¹ per cm³ that give the coefficient the carriers' own sign, and leave the Fermi level within 0.5 eV of the gap. At 600 and 900 K it is still rising at one of those limits.", "The remaining notes are on the crystal's structure and ground state.", "Another structure of this formula, one built by analogy in space group P4_2/ncm, lies 15 meV per atom below the crystal."]}, "run_times": {"this_property": ["r²SCAN+SOC single point with band energies, 3 runs (14 atoms, 48 k-points): from 16 s (bands at 42 k-points) to 24 s (bands at 83 k-points) on 16 vCPUs (AMD EPYC), summing to 56 s.", "r²SCAN+SOC single point with band energies (14 atoms, 48 k-points, bands at 208 k-points): 50 s on 16 vCPUs (Intel Xeon).", "BoltzTraP2, band interpolation and Boltzmann transport, 3 runs (14 atoms, 16 bands): from 22 s to 25 s (both of those: 329 irreducible k-points) on 4 vCPUs (AMD EPYC), summing to 70 s.", "BoltzTraP2, band interpolation and search for valleys (14 atoms, 16 bands, 127 irreducible k-points): 3 s on 4 vCPUs (Intel Xeon).", "Together these used 33 vCPU-minutes."]}}